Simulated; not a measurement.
{"formula": "Cu3VS4", "space_group": "P-43m", "property": "surface energy and band edges", "of": {"face": "(1 1 0)", "termination": "half a plane of Cu, with S at 0.10 Å beneath it as cut"}, "method": {"name": "r²SCAN on a slab, with HSE06 for the band edges that are marked so", "program": "dft", "known_error": "In our tests on ten faces, ionisation energies were on average 0.4 eV off in HSE06 and 0.8 in r²SCAN, and up to 1.1 and 1.7 too low (MgO), and seven faces' affinities 0.3 and 0.4 eV off on average, and up to 0.9 and 1.2; the surface energy is untested."}, "notes": ["The band edges are the crystal's own, and leave out the face's states in the gap.", "The cut leaves half of one plane on each side, and a face that ends in a whole plane can have very different values.", "The cut breaks 9.8 Cu–S (2.29 Å) bonds per nm², besides 4.9 Cu–V (2.69 Å) contacts, for the two new faces together.", "The slab is bare and stoichiometric. A learned potential (PET-OMat) chose its cut and starting positions, from which r²SCAN relaxed it, with its middle held. A reconstruction may have been missed.", "The remaining notes are on the crystal's structure and ground state.", "r²SCAN puts Cu's and Ag's filled d levels too high, so such a compound's gap is typically 0.6 to 1.1 eV too narrow, and can close."], "structure": {"cell": {"a": 5.375}, "sites": [["Cu", "3c", 0, 0.5, 0.5], ["V", "1b", 0.5, 0.5, 0.5], ["S", "4e", 0.2632, 0.2632, 0.2632]], "relaxed_in": "r²SCAN", "starting_structure": "a measured one from the Crystallography Open Database", "slab": {"atoms": 40, "thickness_A": 19.0, "surface_cell": {"a": 5.38, "b": 7.6, "gamma": 90.0}}}, "values": {"surface_energy_J_per_m2": 0.75, "ionisation_energy_eV": 4.72, "electron_affinity_eV": 3.52, "ionisation_energy_hse06_eV": 5.2, "electron_affinity_hse06_eV": 3.16, "gap_at_face_eV": 1.01, "empty_surface_states_below_conduction_bottom_eV": 0.19, "tensile_surface_stress_averaged_over_directions_N_per_m": 0.1, "outer_atoms_move_out_from_slab_middle_A": {"Cu": -0.3}}, "ground_state": {"method": "r²SCAN", "program": "dft", "energy_above_hull_meV_per_atom": 0, "magnetic_order": "none"}, "run_times": {"this_property": ["The learned potential PET-OMat, first guess at the structure, which DFT may not use (8 atoms): 10 s on 4 vCPUs (AMD EPYC).", "The learned potential PET-OMat, screening and relaxations of candidate slabs, 3 runs (at most 128 atoms): from 46 s (1 face) to 3.6 min (8 faces) on 16 vCPUs, summing to 5.6 min.", "r²SCAN single point, 13 runs: from 7 s (8 atoms, 80 k-points) to 82 s (48 atoms, 16 k-points, cell with vacuum) on 4 vCPUs, summing to 7.7 min.", "r²SCAN single point, 6 runs (cell with vacuum): from 32 s (32 atoms, 64 k-points) to 1.8 min (32 atoms, 121 k-points) on 16 vCPUs (Intel Xeon), summing to 6.4 min.", "r²SCAN relaxation in a fixed cell (48 atoms, 9 k-points, cell with vacuum, 5 steps): 51 s on 4 vCPUs (Intel Xeon 6975P-C).", "r²SCAN relaxation in a fixed cell, 6 runs (cell with vacuum): from 18 s (40 atoms, 9 k-points, 4 steps) to 70 s (48 atoms, 25 k-points, 4 steps) on 16 vCPUs, summing to 3.6 min.", "r²SCAN single point with band energies, 3 runs (cell with vacuum): from 45 s (48 atoms, 64 k-points, bands at 7 k-points) to 1.9 min (40 atoms, 12 k-points, bands at 29 k-points) on 16 vCPUs, summing to 3.8 min.", "r²SCAN single point with band energies, 2 runs (8 atoms, bands at 1 k-point): 5 s (5×5×5 k-mesh) and 5 s (54 k-points) on 4 vCPUs (Intel Xeon).", "HSE06 single point with band energies (8 atoms, 5×5×5 k-mesh, bands at 4 k-points): 28 s on 16 vCPUs (Intel Xeon).", "HSE06 single point, 3 runs (cell with vacuum): from 70 s (32 atoms, 9 k-points) to 5.0 min (48 atoms, 9 k-points) on 16 vCPUs, summing to 7.5 min.", "Together these used 7.9 vCPU-hours.", "These runs were for 4 cuts of its faces together."]}}